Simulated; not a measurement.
{"formula": "Sc3HfZr4", "space_group": "Pmn2_1", "property": "plasma frequency and Fermi velocity", "method": {"name": "r²SCAN", "program": "The DFT code and BoltzTraP2 26.3.1", "known_error": "In our tests on 28 metals, its plasma frequencies missed the measured ones by 13% in the median and were mostly too high, most of all in the magnets Fe and FeSn, at 1.7 and 2.6 times the measured."}, "notes": ["BoltzTraP2 interpolated the bands from 1680 irreducible k-points. The sums over the Fermi surface are at 300 K, without spin–orbit coupling. The plasma frequency is Drude's, unscreened. All electrons are taken to have one mean free path λ, which isn't calculated. Correlations that make electrons heavier are left out."], "values": {"plasma_frequency_eV": 2.16, "rms_fermi_velocity_1e5_m_per_s": 1.94, "resistivity_times_mean_free_path_1e-16_ohm_m2": 22.7, "lowest_plasma_frequency_eV": 1.81, "highest_plasma_frequency_eV": 2.37, "resistivity_times_mean_free_path_along_best_axis_1e-16_ohm_m2": 20.1, "resistivity_times_mean_free_path_along_worst_axis_1e-16_ohm_m2": 30.7}, "structure": {"cell": {"a": 10.202, "b": 6.576, "c": 5.635}, "sites": [["Sc", "2a", 0, 0.1246, 0], ["Sc", "4b", 0.2488, 0.1263, 0.3452], ["Hf", "2a", 0, 0.8646, 0.5037], ["Zr", "2a", 0, 0.378, 0.5062], ["Zr", "2a", 0, 0.624, 0.0122], ["Zr", "4b", 0.2501, 0.6207, 0.3402]], "relaxed_in": "r²SCAN", "starting_structure": "a calculated one from the Alexandria database"}, "ground_state": {"method": "r²SCAN", "program": "dft", "energy_above_hull_meV_per_atom": 33, "magnetic_order": "none"}, "notes_on_the_results": {"notes": ["The plasma frequency is 2.37 eV along c, 2.26 along b and 1.81 along a, with a root mean square of 2.16. On their own k-mesh, these sums have 1.13 states per eV and atom at the Fermi level.", "The resistivity times λ is 20.1 × 10⁻¹⁶ Ω m² along b, 20.1 along c and 30.7 along a, with a harmonic mean of 22.7."]}, "run_times": {"this_property": ["r²SCAN single point with band energies, 10 runs (16 atoms, 120 k-points): from 18 s (bands at 48 k-points) to 2.4 min (bands at 840 k-points) on 16 vCPUs, summing to 12 min.", "BoltzTraP2, band interpolation and Boltzmann transport, 5 runs (16 atoms, 15 bands): from 2 s (48 irreducible k-points) to 22 s (1,680 irreducible k-points) on 4 vCPUs (AMD EPYC), summing to 37 s.", "Together these used 3.3 vCPU-hours."]}}